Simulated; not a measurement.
{"formula": "Fe2CoNi9", "space_group": "P4/mmm", "property": "magnetic moments under pressure", "method": {"name": "r²SCAN, from cells of slightly less and more volume with the shape and atoms relaxed, at 0 K", "program": "dft", "known_error": "In our tests of r²SCAN on three strongly magnetic metals, the net moment's fall with pressure was within 12% of the measured one in two of them, but three times too small in YFe₂, and in 29 crystals whose d ln m/d ln V was 1 or more, another meta-GGA found no magnetic order in half, and typically differed by a factor of two in the rest."}, "notes": ["The remaining notes are on the crystal's structure and ground state.", "r²SCAN puts the magnetic metals Cr, Fe and Co too low in energy beside many of their compounds, so one that has been made can seem unstable, most of all where that element is among its competing phases.", "r²SCAN can give a metal moments that are too large, or that the real one lacks, and can choose the wrong order."], "values": {"log_moment_slope_with_log_volume": 0.39, "hydrostatic_bulk_modulus_GPa": 214}, "structure": {"cell": {"a": 3.496, "c": 10.587}, "sites": [["Fe", "2g", 0, 0, 0.3332], ["Co", "1a", 0, 0, 0], ["Ni", "1c", 0.5, 0.5, 0], ["Ni", "2e", 0, 0.5, 0.5], ["Ni", "2h", 0.5, 0.5, 0.3328], ["Ni", "4i", 0, 0.5, 0.1666]], "relaxed_in": "r²SCAN", "starting_structure": "a calculated one from the Alexandria database"}, "ground_state": {"method": "r²SCAN", "program": "dft", "energy_above_hull_meV_per_atom": 11, "magnetic_order": "ferromagnetic"}, "notes_on_the_results": {"notes": ["With 2% less and more volume (steps of 0.02 in ln V), and the shape and atoms relaxed, in the same magnetic order, the pressure changes by +4.47 and −4.07 GPa, which is a bulk modulus of 214 GPa. Each 1% of volume changes a by 0.32% and c by 0.36%.", "The integral of the spin density's size, which is 1.44 μB per atom, changes by −0.80% when squeezed and by +0.77% when stretched, so d ln m/d ln V is 0.39. The net moment changes by −0.076 and +0.071 μB per formula unit."]}, "run_times": {"this_property": ["r²SCAN relaxation in a fixed cell, 7 runs (12 atoms, 726 k-points, spin-polarised): from 15 s to 33 s (both of those: 1 step) on 16 vCPUs, summing to 2.9 min."]}}